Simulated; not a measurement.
{"formula": "Y3RuIn", "space_group": "Fmmm", "property": "electric field gradients and quadrupole couplings", "method": {"name": "r²SCAN", "program": "dft", "known_error": "In our tests on 74 crystals, 83 quadrupole couplings of various elements lay typically 10% from the measured ones, and within 25% four times in five, though small ones can be far off."}, "notes": ["The gradients are for atoms at rest. Vzz is the tensor's principal value of largest size. A coupling is the size of eQVzz/h, for the isotope's tabulated quadrupole moment Q (Stone, IAEA, INDC(NDS)-0833, 2021). A site's number counts its element's sites in the structure's order.", "Spin–orbit coupling is left out, which can move the gradients at and beside In. In our tests it moved some heavy elements' by next to nothing, and Bi's in Bi₂Se₃ by over half."], "caution": "Some of these results are doubtful; see the notes after them.", "structure": {"cell": {"a": 6.595, "b": 9.606, "c": 16.129}, "sites": [["Y", "8i", 0, 0, 0.2001], ["Y", "16m", 0, 0.192, 0.389], ["Ru", "8f", 0.25, 0.25, 0.25], ["In", "8g", 0.2072, 0, 0]], "relaxed_in": "r²SCAN", "starting_structure": "a calculated one from the Alexandria database"}, "values": {"sites": {"Y1": {"Vzz_1e21_V_per_m2": 4.06, "asymmetry": 0.43}, "Y2": {"Vzz_1e21_V_per_m2": 6.18, "asymmetry": 0.23}, "Ru": {"Vzz_1e21_V_per_m2": -9.33, "asymmetry": 0.7, "isotope": "101Ru", "quadrupole_coupling_size_MHz": 104, "highest_NQR_line_MHz": 28.9}, "In": {"Vzz_1e21_V_per_m2": 2.06, "asymmetry": 0.36, "Vzz_axis": "along b", "isotope": "115In", "quadrupole_coupling_size_MHz": 38.4, "highest_NQR_line_MHz": 6.33}}}, "ground_state": {"method": "r²SCAN", "program": "dft", "energy_above_hull_meV_per_atom": 26, "magnetic_order": "none"}, "notes_on_the_results": {"notes": ["By Löwdin's projections, In's p orbital along the axis of Vzz holds 0.89 electrons, and the two across it 0.85 each on average. These counts move charge from anions to cations, so they compare only between sites with like neighbours, and to about 0.03 electron. In our tests an imbalance of under 0.2 electron followed the gradient poorly.", "At Y1, Y2 and Ru, a coarser mesh of k-points may change the gradient by up to a quarter, or by 0.04 × 10²¹ V/m² where it is small."]}, "run_times": {"this_property": ["r²SCAN single point with electric field gradients, 2 runs (10 atoms): 13 s (720 k-points) and 22 s (1,600 k-points) on 16 vCPUs (AMD EPYC).", "r²SCAN single point (10 atoms, 351 k-points): 36 s on 4 vCPUs (AMD EPYC).", "Together these used 12 vCPU-minutes."]}}